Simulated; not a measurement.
{"material": "amorphous Ge₂₇Se₄₅Te₂₈", "nominal_atomic_percent": {"Ge": 27.0, "Se": 45.0, "Te": 28.0}, "how_its_cells_were_made": "A learned potential (a NEP) cooled 6 melts of about 100 atoms (starting temperature 1200 K) at 0.7 K/ps, under 0.3 GPa, and another, PET-MAD, annealed them. VASP, in r²SCAN+rVV10 without spin, then relaxed each glass's atoms and volume at 0 K. The melts were cooled under a load, which was chosen to bring six trial glasses near their measured densities. So fast a quench leaves more disorder than a real glass has, and the composition may really crystallise or unmix.", "cell": "Number 1 of 6. One cell's values scatter about the glass's.", "atoms_in_the_cell": {"Ge": 27, "Se": 45, "Te": 28}, "structure": {"method": "A learned potential's quench, last relaxed in r²SCAN+rVV10 by our DFT code.", "cubic_cell_side_angstrom": 14.778, "positions_angstrom": {"Ge": [[10.75, 11.38, 0.93], [8.15, 2.75, 9.43], [1.43, 0.72, 6.14], [8.07, 5.54, 7.88], [13.91, 11.15, 14.42], [5.79, 12.71, 8.26], [1.07, 7.39, 6.98], [3.99, 12.97, 5.31], [12.76, 5.19, 7.17], [4.28, 12.42, 1.67], [6.01, 11.79, 11.29], [11.36, 6.27, 13.03], [8.56, 13.55, 13.55], [14.74, 5.24, 13.44], [13.61, 5.95, 3.46], [12.28, 13.2, 1.73], [0.07, 9.82, 3.64], [13.74, 6.68, 10.17], [10.47, 5.72, 5.32], [5.68, 0.06, 5.3], [5.72, 3.72, 12.05], [6.99, 13.68, 2.21], [12.76, 14.68, 7.64], [8.03, 5.49, 14.06], [3.35, 2.69, 4.7], [11.22, 11.3, 4.52], [2.97, 3.56, 13.47]], "Se": [[2.08, 0.89, 3.84], [10.0, 0.05, 12.25], [13.93, 1.32, 6.15], [11.26, 6.44, 3.21], [6.24, 13.47, 12.98], [8.14, 5.44, 5.46], [9.34, 11.31, 13.8], [3.5, 4.03, 11.21], [9.73, 4.56, 9.24], [11.32, 7.07, 7.08], [10.94, 3.96, 12.4], [13.35, 12.39, 7.31], [7.63, 11.89, 9.51], [13.56, 4.49, 9.25], [5.98, 0.23, 7.67], [0.18, 7.55, 2.47], [14.69, 5.55, 5.75], [12.77, 9.62, 5.06], [6.9, 5.77, 11.98], [13.09, 6.41, 14.65], [6.4, 11.39, 1.91], [8.72, 14.59, 0.94], [7.75, 14.1, 4.41], [12.97, 0.72, 9.89], [12.23, 9.63, 0.4], [2.86, 11.92, 3.5], [9.55, 10.73, 2.88], [2.88, 4.78, 3.68], [7.04, 1.93, 11.39], [11.5, 3.63, 5.92], [1.91, 5.23, 0.02], [3.17, 11.81, 14.49], [11.73, 7.55, 11.09], [5.41, 11.34, 6.37], [9.52, 7.36, 14.07], [11.9, 13.55, 4.04], [2.71, 2.54, 6.99], [2.45, 5.98, 8.27], [6.32, 4.0, 8.37], [5.67, 2.29, 4.48], [4.88, 14.7, 1.72], [0.85, 6.31, 11.54], [4.11, 12.38, 9.95], [14.52, 12.38, 1.59], [5.12, 3.0, 14.28]], "Te": [[5.08, 8.3, 3.68], [8.55, 8.99, 6.01], [10.33, 0.12, 6.73], [4.84, 5.92, 4.98], [5.9, 9.34, 12.22], [9.47, 3.38, 14.41], [6.4, 5.49, 1.29], [13.78, 2.81, 13.04], [4.67, 7.33, 8.23], [11.78, 11.5, 9.09], [3.84, 8.45, 10.75], [1.37, 1.44, 13.82], [0.7, 1.4, 9.73], [13.27, 13.07, 12.82], [9.54, 0.43, 9.47], [14.18, 8.63, 8.54], [11.99, 2.2, 2.89], [7.52, 7.79, 2.37], [14.35, 3.57, 2.7], [12.15, 0.74, 0.56], [14.08, 11.43, 10.79], [9.59, 11.61, 6.59], [2.18, 14.77, 11.48], [2.07, 9.22, 5.55], [0.74, 9.54, 13.18], [2.49, 9.45, 0.54], [2.03, 13.15, 7.0], [7.81, 8.11, 8.53]]}}, "density": {"method": "The volume that VASP's r²SCAN+rVV10 gave after the learned potential's quench.", "known_error": "It was about 4% under the measured density in 32 chalcogenide glasses and films.", "g_per_cm3": 4.68}, "thermal_conductivity": {"method": "Calculated by the harmonic theory of Allen and Feldman, in r²SCAN+rVV10 without spin, by our plane-wave PAW DFT code. That relaxed the cell's atoms again at its volume, to 0.003 eV/Å, and found its force constants by perturbation theory, at 300 eV and Γ. They were interpolated to 4×4×4 wavevectors, with the long-ranged forces of the Born charges. A mode's diffusivity sums its couplings to the others by the heat flux, and we gave that sum's delta function a Gaussian's standard deviation of 0.35 meV, which is four spacings of the lower half of the modes. The modes have Bose–Einstein statistics, and the structure is frozen at every temperature. Anharmonicity, the long free paths of sound waves, any electrons' heat and a film's interfaces are left out.", "known_error": "It usually reads low, and it failed its check on changes. For about 35 chalcogenide glasses and films at room temperature, it gave a median of about 0.75 of the measured value, and 0.6 to 1.15 for eight in ten. Most bulk selenides read about 0.7, as did Ge₂Sb₂Te₅, the best-measured film, while one laboratory's films and two Te-rich glasses mostly read high. It followed the changes among bulk Ge–Ga–Se glasses, but among like tellurides it did worse than assuming none. Other temperatures are unchecked, and many such glasses soften or crystallise below 600 K.", "at_300_k_w_per_m_k": 0.131, "along_x_y_and_z_at_300_k_w_per_m_k": [0.147, 0.101, 0.143], "by_temperature_w_per_m_k": {"100 K": 0.119, "150 K": 0.125, "200 K": 0.128, "250 K": 0.13, "300 K": 0.131, "400 K": 0.131, "500 K": 0.132, "600 K": 0.132}}, "dielectric_response": {"method": "Perturbation theory in r²SCAN+rVV10 by our DFT code, on one shifted k-point, with the ions' part from the harmonic modes at Γ. One soft mode can dominate that part in a cell.", "known_error": "These weren't checked against measurements, and defect levels in a quenched cell's gap can inflate them. In 99 chalcogenide cells the electronic constant was a median 6% above that of a method in VASP, and the static one 9%. In this cell, the program warned that the k-points may be too few for this response.", "electronic_dielectric_constant": 8.99, "static_dielectric_constant": 13.6, "mean_born_charges_e": {"Ge": 2.39, "Se": -1.39, "Te": -0.07}}, "run_times": ["r²SCAN+rVV10 relaxation, perturbation theory with a field and Allen–Feldman sums in our DFT code (100 atoms): 1,099 s on 16 vCPUs (AMD EPYC)."]}